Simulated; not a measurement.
{"formula": "Y2MoO3(SeO3)3", "space_group": "P-1", "property": "point defect", "of": {"defect": "O vacancy", "site": ["O", "2i", 0.0402, 0.1916, 0.393]}, "method": {"name": "DD-RSH-CAM supercell at one k-point, with the atoms held where r²SCAN left them after a search in PBEsol, and corrected for its size", "program": "VASP 6.6.1, with our DFT code for the band gap and the permittivities, and pydefect 0.10.1 for the correction", "known_error": "Seven anion vacancies' levels were 0.2 eV from measured ones on average."}, "notes": ["VASP then ran DD-RSH-CAM on three of the defect's structures and on the perfect cell, with the atoms held. Those are the states that were stable in r²SCAN or might become so, and the hybrid hasn't tested any other charge. The valence-band top is the perfect cell's highest level, moved by r²SCAN's step from its k-point to the true top, and the gap of 5.4 eV is DD-RSH-CAM's by our DFT code. DD-RSH-CAM's share of exact exchange falls from 100% at short range to 25% at long range, which is the inverse of the crystal's electronic permittivity, and is half way between at 0.3 Å. Where a band edge is made of d levels whose shell isn't full, DD-RSH-CAM's gap can be far too wide: by 1 to 3 eV in the monoxides from MnO to NiO (Liu et al., 2020, J. Phys.: Condens. Matter 32, 015502). In our tests it is 0.7 eV too wide in TiO₂, whose shell is empty, and in LiCoO₂, whose cobalt has no moment, it is 6.5 eV where HSE06 gives 4.2.", "The remaining notes are on the crystal's structure and ground state.", "In a wide-gap oxide of Ti, V, Nb, Ta, Mo or W, the gap in r²SCAN is typically 0 to 15% below the measured edge of absorption, by our tests."], "caution": "Some of these results are doubtful; see the notes after them.", "structure": {"cell": {"a": 6.513, "b": 7.086, "c": 10.783, "alpha": 84.84, "beta": 73.19, "gamma": 86.46}, "sites": [["Y", "2i", 0.2027, 0.1825, 0.1686], ["Y", "2i", 0.2676, 0.3608, 0.4909], ["Mo", "2i", 0.2782, 0.1077, 0.7946], ["Se", "2i", 0.2026, 0.6604, 0.2167], ["Se", "2i", 0.2123, 0.8599, 0.5064], ["Se", "2i", 0.3424, 0.6368, 0.8578], ["O", "2i", 0.0402, 0.1916, 0.393], ["O", "2i", 0.0593, 0.8723, 0.1959], ["O", "2i", 0.0816, 0.6001, 0.3816], ["O", "2i", 0.1, 0.4996, 0.149], ["O", "2i", 0.1775, 0.8287, 0.8208], ["O", "2i", 0.2133, 0.1665, 0.9549], ["O", "2i", 0.2817, 0.0381, 0.5831], ["O", "2i", 0.3062, 0.3255, 0.7011], ["O", "2i", 0.3585, 0.662, 0.5403], ["O", "2i", 0.4269, 0.3453, 0.2706], ["O", "2i", 0.4499, 0.7282, 0.9617], ["O", "2i", 0.4533, 0.9752, 0.2323]], "relaxed_in": "r²SCAN", "starting_structure": "a measured one from the Crystallography Open Database"}, "values": {"host_band_gap_eV": 5.37, "stable_charges": [2, 1, 0], "further_charges_may_be_stable": true, "transition_levels": [{"charges": "+2/+1", "above_valence_band_eV": 2.64, "below_conduction_band_eV": 2.74}, {"charges": "+1/0", "above_valence_band_eV": 2.97, "below_conduction_band_eV": 2.4}]}, "ground_state": {"method": "r²SCAN", "program": "our DFT code", "energy_above_hull_meV_per_atom": 0, "magnetic_order": "none"}, "notes_on_the_results": {"notes": ["Charges from +2 to 0 were calculated, in a supercell of 108 atoms whose images lie 9.9 Å apart. There, at one mean-value k-point, away from Γ, VASP relaxed seven defect structures with PBEsol, and then, with r²SCAN, the best at each charge that the defect held. A relaxation stops, often at its first step in the second functional, once it is predicted to gain under 4 meV more in the first or 8 meV in the second, and that gain is counted. One that runs out of steps may have up to 50 meV left. The size correction (after Kumagai and Oba) uses a static permittivity of 9.2 to 13.0 by axis. Of three sites it is on the one that is lowest at a charge of +2, by 0.02 and 0.04 eV in PBEsol. Its other charges were started only there, and on another site its levels may differ. Of the twelve sites that O has, only three were calculated.", "As the Fermi level rises through the gap, the defect's charge goes from +2 to +1, then 0. (+2/+1) lies 2.64 eV above the valence-band top and 2.74 eV below the conduction-band bottom. (+1/0) lies 2.97 eV above the valence-band top and 2.40 eV below the conduction-band bottom. No negative state was found to be stable in the gap.", "Counting from the valence-band top, the study from r²SCAN's energies, in HSE06's gap of 4.2 eV, has (+2/+1) at 1.70 eV; (+1/0) at 2.14 eV. That puts (+2/+1) 2.48 eV and (+1/0) 2.05 eV below HSE06's conduction-band bottom.", "At a charge of +2, its nearest Se (at first 1.73 Å away) moves about 0.4 Å outwards. At a charge of +1, with one unpaired electron and 73% of the atoms' spin on one Se and one O, its nearest Se (at first 1.73 Å away) moves about 0.05 Å inwards. At a charge of 0, its nearest Se (at first 1.73 Å away) moves about 0.15 Å inwards.", "At a charge of +2, DD-RSH-CAM leaves a force of 2.5 eV/Å, net of any in the perfect cell, on an atom, so that state might gain up to some tenths of an eV by relaxing.", "No run was made at a negative charge, since the search stops where PBEsol shows no level of the defect's own for more electrons, so such a state isn't ruled out."]}, "run_times": {"this_property": ["Our DFT code, r²SCAN DFPT permittivity and Born charges with their ground state (36 atoms, 24 k-points, further k-points of its own for the field's response): 55 s on 16 vCPUs (Intel Xeon).", "Our DFT code, RPA@r²SCAN dielectric matrix at one q-point with its ground state (36 atoms, 2 k-points, 1,978 empty bands, 150 eV screening cutoff): 2.6 min on 16 vCPUs (Intel Xeon).", "Our DFT code, DD-RSH-CAM single point (36 atoms, 12 k-points): 5.1 min on 16 vCPUs (Intel Xeon).", "Our DFT code, DD-RSH-CAM's screened stand-in single point with band energies (36 atoms, 12 k-points, bands at 3 k-points): 7.6 min on 16 vCPUs (Intel Xeon).", "Our DFT code, r²SCAN single point (36 atoms, 24 k-points): 10 s on 16 vCPUs (AMD EPYC).", "Our DFT code, HSE06 single point with band energies (36 atoms, 12 k-points, bands at 3 k-points): 4.8 min on 16 vCPUs (AMD EPYC).", "Our DFT code, r²SCAN single point with band energies (36 atoms, 48 k-points, bands at 4 k-points): 17 s on 16 vCPUs (AMD EPYC).", "Our DFT code, r²SCAN DFPT Γ-point phonons, permittivity and Born charges with their ground state (36 atoms, 24 k-points, further k-points of its own for the field's response): 2.1 min on 16 vCPUs (AMD EPYC).", "pydefect, finite-size charge corrections, 10 runs: 2 to 3 s each on 4 vCPUs, summing to 23 s.", "Its runs, timed or not, include those on the perfect crystal, and the semilocal search for the defect's structures."]}}